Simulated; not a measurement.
{"material": "amorphous SiO₂/largely crystalline HfO₂ with an oxide layer of 50% La and 50% Na", "family": "dipole layers between amorphous silica and largely crystalline hafnia", "design": {"dopant": "Na", "codopant": "La", "share": 50}, "added_cations_1e14_per_cm2": {"La": 3.63, "Na": 3.63}, "method": "Learned potentials made this structure. NEP89 quenched the two films, and PET-MAD relaxed them, and then, with every mass set to 25 u, melted the middle of the stack at 5000 K, held it at 3200 K for 4.5 ps, cooled it to 1400 K in 9 ps and then to 100 K, and relaxed it. r²SCAN at 500 eV (PAW, Γ point, dipole correction) then relaxed it for up to 12 steps, towards 0.12 eV/Å. Atoms tagged 0 stayed where the potentials put them, and those tagged 2 moved as one body. The undoped stacks' and crystalline oxides' values were calculated beforehand in the DFT code, with the same PAW files. A threshold shift is the vacuum step of a blank, which is the same stack with a layer of HfO₂, less this stack's.", "check_against_measurements": "This method missed its check: for six elements, differences between mean shifts were 0.32 V off, where 0.25 was allowed and predicting no change gives 0.44. That supports a large change's direction, and not its size. The other quantities are unchecked. No measured shift was compared for Na.", "limits": "There is no silicon channel, gate metal or fixed charge, and the layer was put at the interface by hand. The potentials have no explicit long-range electrostatics. PET-MAD's energies favour large dipoles more than r²SCAN's do, so it probably exaggerates differences between layers. The slab's free faces can set its gap. The melt's height is fixed by an assumed volume for each oxide, which the added thickness mostly repeats.", "note": "This is one small glass. Its step scatters from glass to glass by 0.6 to 1.2 V, depending on the layer, so only the mean of many is a prediction. A state's shares are as the DFT code divides it among the atoms, and another division would give other shares.", "zero_of_the_shifts": "The blank only adds HfO₂ to HfO₂, which should shift nothing, yet its vacuum step lies 0.26 ± 0.05 V from that of the stack with no layer, for an unknown cause. So the zero of these shifts is unsure by about that much, and those from the blank were mostly more negative than the measured ones.", "threshold_shift_of_all_cells_V": {"mean": -1.167, "standard_error": 0.083, "cells": 125, "mean_from_the_stack_with_no_layer": -0.897}, "r2SCAN": {"vacuum_step_hafnia_less_silica_eV": -0.564, "slab_gap_eV": 4.121, "highest_filled_state_shares": {"O": 0.93, "Si": 0.0, "Hf": 0.04, "La": 0.02, "Na": 0.0}, "lowest_empty_state_shares": {"O": 0.41, "Si": 0.0, "Hf": 0.59, "La": 0.0, "Na": 0.0}, "threshold_shift_V": -1.822, "largest_force_left_eV_per_angstrom": 0.077, "dopants": {"La": {"effective_coordination_number": 5.11, "oxygen_bond_angstrom": 2.408, "share_of_its_oxygens_on_Si": 0.63, "share_of_its_oxygens_on_Hf": 0.32}, "Na": {"effective_coordination_number": 4.36, "oxygen_bond_angstrom": 2.396, "share_of_its_oxygens_on_Si": 0.72, "share_of_its_oxygens_on_Hf": 0.28}}, "Si_O_Si_bridges": 42, "oxygens_on_one_Si": 12, "O_O_bonds": 0}, "structure_from_the_learned_potentials": {"cell_angstrom": [10.5, 10.5, 29.0], "elements": "O Si Si Si O O O Si O O O Si Si O Si O Si Si Si O Si O O Si O O O Si Si O O O O O Si O O Si O O Si O O O O Si O O Si O O O O Si O Si O O O Si Si O O Si O O O O O O O O Hf O O Hf O O O O Hf O O Hf Hf O Hf O O O Hf O Hf O O O O O Hf O Hf O O O Hf O O Hf O O Hf Hf O O Hf O O O O Hf Hf O O O O Hf O Hf O O Hf O O O Hf O O O Hf O Hf O O Hf La Na O O La O O Na Na O Na O La La O O", "tags": "1110001111100100011011100101100111000101100000110010101100000111001000012121221112122112221111122121211122121111212222112211112222121122222211211111111111111111", "positions_angstrom": [[4.07, 6.362, 11.327], [4.128, 4.776, 11.367], [6.322, 7.426, 9.304], [1.159, 3.825, 6.102], [6.919, 7.622, 6.118], [6.469, 1.469, 6.339], [10.244, 4.299, 10.095], [9.901, 4.418, 11.699], [9.064, 0.469, 12.871], [7.83, 1.893, 10.983], [7.596, 9.824, 11.076], [8.874, 3.632, 6.427], [10.361, 4.846, 8.603], [6.72, 0.716, 15.419], [3.841, 4.795, 5.906], [1.033, 4.197, 7.689], [7.846, 0.888, 7.016], [7.247, 0.638, 10.137], [4.622, 9.969, 10.036], [4.77, 3.497, 5.507], [6.894, 5.541, 11.763], [10.056, 0.888, 10.368], [2.054, 1.205, 12.678], [8.081, 8.376, 7.002], [1.217, 0.791, 8.339], [0.436, 5.138, 12.628], [1.856, 8.238, 7.52], [7.11, 9.617, 15.394], [0.605, 10.445, 9.595], [8.982, 2.022, 6.721], [10.392, 9.069, 8.971], [5.762, 4.369, 11.623], [5.4, 8.535, 10.051], [7.131, 9.295, 13.747], [2.26, 1.358, 7.236], [3.602, 4.779, 7.505], [3.718, 9.927, 8.729], [9.28, 1.508, 11.654], [2.317, 4.683, 5.313], [8.374, 4.911, 11.826], [5.112, 1.217, 15.286], [7.567, 8.204, 8.561], [1.594, 2.268, 6.087], [10.159, 4.002, 5.476], [4.715, 6.122, 5.584], [6.066, 3.047, 6.39], [4.256, 10.458, 14.76], [5.635, 0.728, 9.989], [0.318, 7.854, 7.995], [0.245, 6.421, 8.769], [1.583, 9.874, 10.718], [8.157, 9.908, 6.46], [8.554, 9.416, 16.083], [4.162, 3.597, 8.447], [9.955, 2.844, 12.253], [8.323, 9.506, 12.599], [7.372, 3.883, 5.866], [3.384, 2.216, 8.048], [7.768, 0.681, 8.602], [3.17, 9.232, 7.353], [5.41, 7.195, 6.594], [3.87, 3.935, 9.975], [7.0, 6.48, 10.4], [2.32, 10.228, 12.166], [5.585, 6.609, 8.109], [2.811, 0.039, 6.46], [3.33, 4.097, 12.596], [9.612, 7.793, 6.874], [8.996, 4.578, 7.75], [4.389, 8.449, 6.662], [5.712, 3.369, 7.962], [3.926, 10.168, 11.479], [4.324, 10.451, 23.258], [0.725, 4.878, 15.667], [5.796, 10.452, 21.873], [2.712, 10.414, 19.426], [3.031, 8.709, 23.63], [8.316, 6.95, 21.679], [5.513, 5.229, 16.425], [6.579, 0.007, 18.336], [0.613, 1.838, 17.59], [8.319, 3.451, 21.68], [7.056, 8.67, 20.017], [4.324, 3.452, 23.261], [6.908, 5.204, 22.164], [3.936, 9.113, 18.411], [0.602, 5.267, 17.521], [5.791, 6.953, 21.871], [0.225, 1.701, 23.681], [0.224, 8.703, 23.683], [5.745, 1.941, 18.484], [7.243, 6.954, 18.038], [8.535, 3.674, 19.522], [4.766, 1.657, 16.822], [2.13, 6.616, 17.714], [3.07, 10.453, 21.672], [5.472, 8.7, 23.686], [1.899, 8.662, 20.071], [9.576, 3.451, 23.261], [9.292, 8.297, 12.476], [1.657, 5.206, 22.159], [3.898, 7.012, 14.564], [9.836, 3.376, 17.995], [4.752, 3.819, 18.984], [1.661, 1.704, 22.158], [0.54, 6.955, 21.868], [4.845, 6.796, 18.998], [6.911, 1.702, 22.166], [7.382, 1.807, 20.027], [9.903, 7.014, 17.634], [5.892, 8.532, 18.239], [8.694, 6.99, 19.439], [5.796, 3.453, 21.874], [7.241, 5.206, 20.022], [1.66, 8.704, 22.156], [0.545, 10.454, 21.867], [0.222, 5.203, 23.683], [5.469, 5.203, 23.687], [9.531, 8.854, 19.308], [2.936, 3.311, 19.556], [9.574, 6.952, 23.26], [8.322, 10.446, 21.68], [2.164, 5.188, 20.027], [0.826, 8.584, 15.744], [5.021, 2.52, 14.36], [8.227, 10.413, 19.54], [3.068, 3.454, 21.676], [9.579, 10.45, 23.26], [8.282, 5.204, 23.634], [8.285, 1.704, 23.635], [10.165, 9.017, 17.2], [3.028, 5.208, 23.63], [5.995, 8.747, 16.212], [6.478, 6.373, 13.056], [6.909, 8.702, 22.164], [3.064, 6.962, 21.674], [0.543, 3.454, 21.868], [3.032, 1.705, 23.629], [4.321, 6.954, 23.259], [5.472, 1.702, 23.686], [2.924, 7.01, 19.442], [1.623, 1.691, 19.955], [8.282, 8.702, 23.637], [6.001, 5.258, 18.233], [3.02, 8.735, 15.83], [9.202, 7.557, 10.478], [2.375, 8.96, 13.131], [1.493, 10.408, 17.806], [1.343, 3.29, 14.008], [9.78, 5.309, 19.567], [1.927, 3.453, 17.855], [8.535, 1.927, 16.046], [0.495, 7.35, 13.675], [0.414, 1.902, 15.702], [4.283, 1.956, 12.309], [7.142, 3.456, 18.021], [4.706, 8.078, 12.838], [4.998, 4.906, 14.38], [9.438, 0.667, 18.112], [4.131, 1.424, 19.549]]}, "structure_after_r2SCAN": {"cell_angstrom": [10.5, 10.5, 29.0], "elements": "O Si Si Si O O O Si O O O Si Si O Si O Si Si Si O Si O O Si O O O Si Si O O O O O Si O O Si O O Si O O O O Si O O Si O O O O Si O Si O O O Si Si O O Si O O O O O O O O Hf O O Hf O O O O Hf O O Hf Hf O Hf O O O Hf O Hf O O O O O Hf O Hf O O O Hf O O Hf O O Hf Hf O O Hf O O O O Hf Hf O O O O Hf O Hf O O Hf O O O Hf O O O Hf O Hf O O Hf La Na O O La O O Na Na O Na O La La O O", "tags": "1110001111100100011011100101100111000101100000110010101100000111001000012121221112122112221111122121211122121111212222112211112222121122222211211111111111111111", "positions_angstrom": [[4.185, 6.312, 11.313], [4.238, 4.73, 11.35], [6.342, 7.406, 9.294], [1.159, 3.825, 6.102], [6.919, 7.622, 6.118], [6.469, 1.469, 6.339], [10.312, 4.246, 10.07], [10.002, 4.392, 11.675], [9.172, 0.435, 12.835], [7.858, 1.865, 11.001], [7.679, 9.784, 11.049], [8.874, 3.632, 6.427], [10.361, 4.846, 8.603], [7.156, 0.517, 15.334], [3.841, 4.795, 5.906], [1.033, 4.197, 7.689], [7.846, 0.888, 7.016], [7.294, 0.61, 10.143], [4.662, 9.953, 10.005], [4.77, 3.497, 5.507], [6.992, 5.494, 11.697], [10.086, 0.907, 10.337], [2.178, 1.166, 12.653], [8.081, 8.376, 7.002], [1.217, 0.791, 8.339], [0.575, 5.1, 12.565], [1.856, 8.238, 7.52], [7.457, 9.396, 15.302], [0.627, 10.432, 9.598], [8.982, 2.022, 6.721], [10.392, 9.069, 8.971], [5.878, 4.317, 11.526], [5.428, 8.516, 10.035], [7.404, 9.096, 13.66], [2.26, 1.358, 7.236], [3.602, 4.779, 7.505], [3.718, 9.927, 8.729], [9.323, 1.499, 11.638], [2.317, 4.683, 5.313], [8.488, 4.92, 11.757], [5.569, 1.055, 15.098], [7.567, 8.204, 8.561], [1.594, 2.268, 6.087], [10.159, 4.002, 5.476], [4.715, 6.122, 5.584], [6.066, 3.047, 6.39], [4.718, 10.308, 14.507], [5.685, 0.698, 9.986], [0.318, 7.854, 7.995], [0.245, 6.421, 8.769], [1.616, 9.866, 10.715], [8.157, 9.908, 6.46], [8.894, 9.101, 15.965], [4.162, 3.597, 8.447], [9.999, 2.828, 12.243], [8.527, 9.446, 12.501], [7.372, 3.883, 5.866], [3.384, 2.216, 8.048], [7.768, 0.681, 8.602], [3.17, 9.232, 7.353], [5.41, 7.195, 6.594], [3.88, 3.911, 9.975], [7.064, 6.46, 10.356], [2.414, 10.184, 12.14], [5.585, 6.609, 8.109], [2.811, 0.039, 6.46], [3.517, 4.007, 12.606], [9.612, 7.793, 6.874], [8.996, 4.578, 7.75], [4.389, 8.449, 6.662], [5.712, 3.369, 7.962], [3.984, 10.147, 11.44], [4.802, 10.184, 23.105], [0.973, 4.628, 15.656], [6.275, 10.185, 21.72], [3.154, 10.149, 19.301], [3.51, 8.442, 23.477], [8.795, 6.684, 21.526], [5.847, 4.981, 16.337], [7.006, -0.262, 18.194], [1.064, 1.565, 17.442], [8.798, 3.184, 21.527], [7.496, 8.401, 19.867], [4.803, 3.185, 23.108], [7.387, 4.938, 22.012], [4.361, 8.81, 18.313], [1.029, 5.028, 17.509], [6.27, 6.686, 21.718], [0.704, 1.434, 23.528], [0.703, 8.436, 23.531], [6.179, 1.666, 18.291], [7.672, 6.689, 17.871], [8.96, 3.394, 19.387], [5.159, 1.424, 16.644], [2.568, 6.369, 17.582], [3.549, 10.186, 21.52], [5.95, 8.434, 23.533], [2.332, 8.399, 19.929], [10.055, 3.184, 23.108], [9.582, 8.325, 12.293], [2.136, 4.939, 22.006], [4.164, 6.96, 14.501], [10.298, 3.047, 17.952], [5.228, 3.531, 18.865], [2.14, 1.437, 22.005], [1.019, 6.688, 21.715], [5.302, 6.512, 18.887], [7.39, 1.435, 22.013], [7.832, 1.547, 19.868], [10.338, 6.774, 17.539], [6.319, 8.249, 18.11], [9.122, 6.733, 19.29], [6.275, 3.186, 21.721], [7.699, 4.95, 19.877], [2.139, 8.437, 22.004], [1.024, 10.187, 21.714], [0.701, 4.936, 23.531], [5.948, 4.936, 23.534], [9.955, 8.597, 19.197], [3.393, 3.044, 19.398], [10.052, 6.686, 23.108], [8.801, 10.179, 21.528], [2.601, 4.922, 19.852], [1.185, 8.356, 15.632], [5.526, 2.386, 14.211], [8.657, 10.152, 19.388], [3.547, 3.187, 21.524], [10.057, 10.183, 23.107], [8.761, 4.938, 23.482], [8.764, 1.437, 23.483], [10.526, 8.774, 17.07], [3.507, 4.941, 23.477], [6.325, 8.545, 16.105], [6.613, 6.309, 13.005], [7.388, 8.436, 22.011], [3.543, 6.695, 21.522], [1.022, 3.188, 21.716], [3.511, 1.438, 23.476], [4.8, 6.687, 23.106], [5.951, 1.435, 23.534], [3.381, 6.767, 19.291], [2.082, 1.425, 19.817], [8.761, 8.435, 23.484], [6.446, 4.985, 18.109], [3.353, 8.702, 15.781], [9.237, 7.453, 10.409], [2.53, 8.923, 13.107], [1.975, 10.154, 17.647], [1.504, 3.2, 13.908], [10.214, 5.045, 19.397], [2.393, 3.17, 17.696], [8.92, 1.824, 16.007], [0.763, 7.34, 13.528], [0.771, 1.669, 15.578], [4.488, 1.854, 12.294], [7.598, 3.187, 17.844], [4.902, 8.085, 12.79], [5.213, 4.816, 14.325], [9.886, 0.35, 17.936], [4.576, 1.145, 19.359]]}, "run_times": ["melt and quench of 2 cells with the learned potential PET-MAD, 64 runs (160 atoms): 2,275 to 6,032 s each on 4 vCPUs (AMD EPYC, Intel Xeon).", "r²SCAN relaxation, 125 runs (160 atoms): 146 to 963 s each on 16 vCPUs (AMD EPYC, Intel Xeon).", "HSE06 single point, 4 runs (160 atoms): 442 to 851 s each on 16 vCPUs (AMD EPYC, Intel Xeon)."]}